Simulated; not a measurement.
{"formula": "C21H16N2O", "space_group": "Cc", "property": "orbital make-up of the electronic states", "method": {"name": "r²SCAN+rVV10, with Löwdin's projections of the states", "program": "our DFT code", "known_error": "In our tests on 61 crystals, our DFT code and VASP agreed within 0.05 eV on a centre and 1 point on a share nine times in ten, but another choice of orbitals often changes a share by 10 to 60% of itself, and typically moves a centre by 0.1 eV, or by 0.3 for an early metal's d and 0.7 for a metal's p."}, "notes": ["Our DFT code projects the states on free atoms' orbitals, made orthogonal by Löwdin's method, and our own script averages over energy, so counts and shares are approximate.", "A shell's centre is the mean energy of the middle 80% of its filled states, over all its element's atoms, and its marks are the means around their 10% and 90% points. Its count includes its share of the bonds, so a formally empty shell has one too.", "Energies are from the valence-band top, and states are counted down to −12 eV. A shell may have gaps between its marks, so its centre is a mean and needn't be a level. Weight in a distant band can pull a mark far out, and the centre too.", "The shares of the highest filled and the lowest empty state are means over any states that are degenerate with them. Those within 0.3 eV can differ, since a flatter band nearby can outweigh that state.", "The rest of the states lies in shells that aren't named, such as most elements' outer s, or in no orbital, as between the atoms."], "caution": "Some of these results are doubtful; see the notes after them.", "structure": {"cell": {"a": 32.643, "b": 4.624, "c": 9.741, "beta": 100.5}, "sites": [["C", "4a", 0, 0.0022, 0], ["C", "4a", 0.0148, 0.4385, 0.2032], ["C", "4a", 0.0397, 0.0948, 0.05], ["C", "4a", 0.0472, 0.3147, 0.1528], ["C", "4a", 0.1225, 0.1754, 0.8366], ["C", "4a", 0.1304, 0.3863, 0.9398], ["C", "4a", 0.1552, 0.0414, 0.7875], ["C", "4a", 0.1714, 0.4571, 0.9972], ["C", "4a", 0.1962, 0.1157, 0.8438], ["C", "4a", 0.2042, 0.32, 0.9507], ["C", "4a", 0.2603, 0.1388, 0.7507], ["C", "4a", 0.3171, 0.3175, 0.5526], ["C", "4a", 0.3245, 0.101, 0.6581], ["C", "4a", 0.3495, 0.4392, 0.5027], ["C", "4a", 0.3642, 0.0044, 0.7063], ["C", "4a", 0.3912, 0.349, 0.5518], ["C", "4a", 0.3986, 0.1227, 0.6548], ["C", "4a", 0.4248, 0.4688, 0.5015], ["C", "4a", 0.4394, 0.0295, 0.7031], ["C", "4a", 0.4656, 0.3755, 0.5497], ["C", "4a", 0.4731, 0.1512, 0.6537], ["H", "4a", 0.0204, 0.3915, 0.7814], ["H", "4a", 0.0658, -0.0029, 0.0123], ["H", "4a", 0.0788, 0.3858, 0.1915], ["H", "4a", 0.0907, 0.1163, 0.7923], ["H", "4a", 0.1048, 0.4947, 0.9753], ["H", "4a", 0.1492, 0.1193, 0.2052], ["H", "4a", 0.178, 0.3821, 0.5793], ["H", "4a", 0.2284, 0.2341, 0.274], ["H", "4a", 0.236, 0.3678, 0.9986], ["H", "4a", 0.2914, 0.239, 0.2295], ["H", "4a", 0.2854, 0.3794, 0.5103], ["H", "4a", 0.3436, 0.3954, 0.9223], ["H", "4a", 0.3698, 0.1633, 0.2852], ["H", "4a", 0.4192, 0.3604, 0.9238], ["H", "4a", 0.445, 0.1413, 0.2808], ["H", "4a", 0.4942, 0.3317, 0.9226], ["O", "4a", 0.2608, 0.4069, 0.7508], ["N", "4a", 0.2295, 0.0177, 0.2934], ["N", "4a", 0.2907, 0.0234, 0.2077]], "relaxed_in": "r²SCAN+rVV10", "starting_structure": "a measured one from the Crystallography Open Database"}, "values": {"filled_shells": {"C 2p": {"electrons_per_atom": 2.7, "centre_eV": -5.52, "lower_mark_eV": -10.0, "upper_mark_eV": -1.8}, "H 1s": {"electrons_per_atom": 0.7, "centre_eV": -6.82, "lower_mark_eV": -10.6, "upper_mark_eV": -3.9}, "O 2p": {"electrons_per_atom": 4.7, "centre_eV": -4.25, "lower_mark_eV": -8.0, "upper_mark_eV": -2.1}, "N 2p": {"electrons_per_atom": 3.6, "centre_eV": -6.39, "lower_mark_eV": -10.7, "upper_mark_eV": -1.6}}, "shares_within_0.3_eV_of_the_valence_band_top_percent": {"C 2p": 95, "N 2p": 4, "the rest": 1}, "shares_within_0.3_eV_of_the_conduction_band_bottom_percent": {"C 2p": 95, "N 2p": 1, "the rest": 3}, "shares_of_the_highest_filled_state_percent": {"C 2p": 95, "N 2p": 3, "O 2p": 1, "the rest": 1}, "shares_of_the_lowest_empty_state_percent": {"C 2p": 95, "N 2p": 1, "the rest": 3}}, "ground_state": {"method": "r²SCAN+rVV10", "program": "our DFT code", "energy_above_hull_meV_per_atom": 152, "magnetic_order": "none"}, "notes_on_the_results": {"notes": ["What a shell has below the lowest energy that is counted, as in the 2s bands of N, O and F, is left out, so its count can be short. That limit may run through a band here, so the marks and centres of H 1s and N 2p may depend on it.", "The remaining notes are on the crystal's structure and ground state.", "Its volume ends 6% smaller than in the measured structure from which it began. The calculation leaves out thermal and zero-point expansion.", "In our tests on crystals of molecules, so narrow a gap in r²SCAN+rVV10 was typically 25 to 40% narrower than HSE06's, which may itself be too narrow."]}, "run_times": {"this_property": ["Our DFT code, r²SCAN+rVV10 single point with density of states (80 atoms, 108 k-points, 864-point k-mesh for the density of states): 19 min on 16 vCPUs (AMD EPYC)."]}}